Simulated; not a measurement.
{"formula": "Ca3Al2P4", "space_group": "C2/c", "property": "Raman spectrum", "method": {"name": "harmonic modes at Γ, from force constants, Born charges and Raman tensors by perturbation theory in r²SCAN, with Placzek's formula for a powder's areas at 532 nm and 300 K, off resonance", "program": "The DFT code, with our own scripts for the modes, their symmetries and their areas", "known_error": "In our tests on 40 insulators, half of 110 measured Raman lines were met within 1.4%, and nine in ten within 7%; the line of largest area was the one that is measured strongest in 8 of 10 crystals (whose spectra we took from memory), and no efficiency was set against a measured one."}, "notes": ["Strongest means of largest area. Widths aren't calculated, and a narrow line may stand taller.", "Only a few kinds of bond are examined in naming a mode's motion, so it may also stretch others.", "The remaining notes are on the crystal's structure and ground state.", "The gap in r²SCAN is typically 20 to 30% too narrow, by our tests."], "caution": "Some of these results are doubtful; see the notes after them.", "structure": {"cell": {"a": 12.631, "b": 9.821, "c": 6.46, "beta": 90.39}, "sites": [["Ca", "4e", 0, 0.0986, 0.25], ["Ca", "8f", 0.1206, 0.3708, 0.972], ["Al", "8f", 0.2037, 0.124, 0.5892], ["P", "8f", 0.1136, 0.3281, 0.4765], ["P", "8f", 0.1558, 0.0859, 0.9359]], "relaxed_in": "r²SCAN", "starting_structure": "a calculated one from the Materials Project"}, "values": {"lines_allowed_by_symmetry": 27, "strongest_line_cm-1": 335, "strongest_line_percent_of_area": 26, "strongest_line_efficiency_1e-9_per_cm_per_sr": 500, "total_efficiency_1e-9_per_cm_per_sr": 1900, "lines": [{"frequency_cm-1": 82, "symmetry": "Ag", "area_percent_of_strongest": 14, "kinetic_energy_and_motion": "Ca 99%"}, {"frequency_cm-1": 102, "symmetry": "Bg", "area_percent_of_strongest": "<1", "kinetic_energy_and_motion": "Ca 93%"}, {"frequency_cm-1": 122, "symmetry": "Ag", "area_percent_of_strongest": 23, "kinetic_energy_and_motion": "Ca 42%, P 41%, Al 16%"}, {"frequency_cm-1": 144, "symmetry": "Bg", "area_percent_of_strongest": 2, "kinetic_energy_and_motion": "P 46%, Ca 43%"}, {"frequency_cm-1": 146, "symmetry": "Bg", "area_percent_of_strongest": 4, "kinetic_energy_and_motion": "P 71%, Ca 27%"}, {"frequency_cm-1": 147, "symmetry": "Ag", "area_percent_of_strongest": 22, "kinetic_energy_and_motion": "P 59%, Ca 26%, Al 16%"}, {"frequency_cm-1": 154, "symmetry": "Bg", "area_percent_of_strongest": 6, "kinetic_energy_and_motion": "Ca 67%, P 25%"}, {"frequency_cm-1": 168, "symmetry": "Ag", "area_percent_of_strongest": 14, "kinetic_energy_and_motion": "P 67%, Al 25%"}, {"frequency_cm-1": 175, "symmetry": "Bg", "area_percent_of_strongest": 2, "kinetic_energy_and_motion": "Ca 77%, P 17%"}, {"frequency_cm-1": 181, "symmetry": "Bg", "area_percent_of_strongest": 7, "kinetic_energy_and_motion": "Ca 69%, P 24%"}, {"frequency_cm-1": 184, "symmetry": "Ag", "area_percent_of_strongest": 30, "kinetic_energy_and_motion": "Ca 62%, P 22%, Al 17%"}, {"frequency_cm-1": 189, "symmetry": "Ag", "area_percent_of_strongest": 3, "kinetic_energy_and_motion": "Ca 89%"}, {"frequency_cm-1": 204, "symmetry": "Ag", "area_percent_of_strongest": 10, "kinetic_energy_and_motion": "P 45%, Ca 40%, Al 16%"}, {"frequency_cm-1": 210, "symmetry": "Bg", "area_percent_of_strongest": 3, "kinetic_energy_and_motion": "P 49%, Al 35%, Ca 16%"}, {"frequency_cm-1": 237, "symmetry": "Bg", "area_percent_of_strongest": 8, "kinetic_energy_and_motion": "P 56%, Al 25%, Ca 19%"}, {"frequency_cm-1": 246, "symmetry": "Ag", "area_percent_of_strongest": 11, "kinetic_energy_and_motion": "P 58%, Al 31%"}, {"frequency_cm-1": 248, "symmetry": "Bg", "area_percent_of_strongest": 3, "kinetic_energy_and_motion": "P 49%, Ca 41%"}, {"frequency_cm-1": 270, "symmetry": "Ag", "area_percent_of_strongest": 37, "kinetic_energy_and_motion": "P 65%, Ca 19%, Al 16%"}, {"frequency_cm-1": 285, "symmetry": "Bg", "area_percent_of_strongest": "<1", "kinetic_energy_and_motion": "P 43%, Ca 35%, Al 22%"}, {"frequency_cm-1": 317, "symmetry": "Ag", "area_percent_of_strongest": 39, "kinetic_energy_and_motion": "P 73%, Al 27%; stretches Al–P"}, {"frequency_cm-1": 327, "symmetry": "Bg", "area_percent_of_strongest": 8, "kinetic_energy_and_motion": "Al 51%, P 42%; stretches Al–P"}, {"frequency_cm-1": 335, "symmetry": "Ag", "area_percent_of_strongest": 100, "kinetic_energy_and_motion": "P 72%, Al 26%; stretches Al–P"}, {"frequency_cm-1": 343, "symmetry": "Bg", "area_percent_of_strongest": "<1", "kinetic_energy_and_motion": "P 85%; stretches Al–P"}, {"frequency_cm-1": 392, "symmetry": "Bg", "area_percent_of_strongest": 4, "kinetic_energy_and_motion": "Al 59%, P 39%; stretches Al–P"}, {"frequency_cm-1": 409, "symmetry": "Ag", "area_percent_of_strongest": 4, "kinetic_energy_and_motion": "P 57%, Al 43%; stretches Al–P"}, {"frequency_cm-1": 423, "symmetry": "Ag", "area_percent_of_strongest": 24, "kinetic_energy_and_motion": "Al 66%, P 33%; stretches Al–P"}, {"frequency_cm-1": 436, "symmetry": "Bg", "area_percent_of_strongest": "<1", "kinetic_energy_and_motion": "Al 50%, P 49%; stretches Al–P"}], "optical_modes_by_where_symmetry_allows_them": {"Raman": "13Ag + 14Bg", "infrared": "12Au + 12Bu"}, "mean_electronic_permittivity": 7.68}, "ground_state": {"method": "r²SCAN", "program": "dft", "energy_above_hull_meV_per_atom": 0, "magnetic_order": "none"}, "notes_on_the_results": {"notes": ["In the vibration at 335 cm⁻¹, with the largest move of an atom taken as 0.1 Å, the first-order changes of length include −0.06 to +0.15 Å for Al–P (2.35 to 2.41 Å long, and changing most at 2.40) and −0.10 to +0.05 Å for Ca–P (2.84 to 3.29 Å long, and changing most at 3.01).", "For the three strongest lines, the sites with at least 15% of the kinetic energy are: P1 (55%), Al (26%) and P2 (17%) in the Ag line at 335 cm⁻¹; P1 (52%), Al (27%) and P2 (21%) in the Ag line at 317 cm⁻¹; P2 (61%), Ca2 (17%) and Al (16%) in the Ag line at 270 cm⁻¹. An element's sites are numbered in the structure's order.", "With a least direct gap of only 1.56 eV in r²SCAN, the Raman strengths are rough, and in our test a gap of 1.2 eV gave ZnO the wrong strongest line. They grow fast as a gap narrows, so any error in the gap shows in them, and a laser of 2.33 eV that is near the real gap, or above it, gives other strengths, by resonance.", "A separate calculation of its harmonic spectrum, by frozen waves, found no imaginary mode at its own wavevectors."]}, "run_times": {"this_property": ["r²SCAN DFPT Γ-point phonons, permittivity and Born charges with their ground state (18 atoms, 48 k-points, further k-points of its own for the field's response): 5.5 min on 4 vCPUs (Intel Xeon 6975P-C).", "r²SCAN DFPT Raman tensors and χ⁽²⁾ with their ground state (18 atoms, 36 k-points, 175-point k-mesh for the density and further k-points of its own for the field's response): 3.4 min on 16 vCPUs (AMD EPYC).", "Together these used 76 vCPU-minutes."]}}